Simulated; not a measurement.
{"material": "amorphous Si₃₆H₃₅C₂₉ at 2.078 g/cm³", "nominal_atomic_percent": {"C": 29.0, "H": 35.0, "Si": 36.0}, "how_its_cells_were_made": "Learned potentials (NEPs) cooled 6 melts of about 132 atoms (starting temperature 3200 to 3700 K) at 7.1 to 32 K/ps, at the stated density. Of several coolings of each, the amorphous one of lowest energy was annealed by the learned potential PET-MAD. The amorphous ones were 6 from the NEP fitted to PBEsol. VASP, in r²SCAN+rVV10 without spin, then relaxed each glass's atoms at 0 K. Springs hindered gas molecules from forming while it was hot. The density is an input. So fast a quench leaves far more dangling bonds than a real film has, and the composition may really crystallise or unmix.", "cell": "Number 6 of 6. One cell's values scatter about the glass's.", "atoms_in_the_cell": {"C": 39, "H": 46, "Si": 48}, "structure": {"method": "A learned potential's quench, last relaxed in r²SCAN+rVV10 by our DFT code.", "cubic_cell_side_angstrom": 11.418, "positions_angstrom": {"C": [[7.58, 5.37, 3.47], [7.86, 9.8, 6.16], [9.01, 0.95, 4.71], [5.05, 8.31, 9.78], [9.51, 7.17, 5.54], [1.55, 1.64, 0.08], [0.42, 3.83, 1.76], [3.16, 5.69, 8.35], [9.15, 4.09, 8.97], [8.84, 4.82, 0.48], [7.59, 1.35, 1.85], [5.98, 3.97, 1.67], [7.0, 10.83, 3.69], [2.39, 1.92, 2.92], [7.67, 6.85, 8.09], [9.88, 2.32, 0.07], [1.83, 8.06, 8.9], [6.86, 2.54, 10.46], [10.91, 0.9, 2.42], [10.43, 6.73, 10.09], [10.08, 9.66, 3.7], [8.89, 4.36, 6.32], [6.82, 2.92, 4.64], [9.38, 7.4, 1.84], [6.09, 4.11, 7.71], [0.84, 4.21, 10.17], [0.06, 5.75, 7.58], [7.52, 10.6, 9.27], [7.67, 1.52, 7.58], [2.04, 11.39, 9.08], [3.74, 2.86, 9.59], [6.12, 10.21, 0.44], [8.83, 10.43, 0.97], [3.19, 4.1, 0.86], [5.66, 5.39, 10.41], [4.6, 1.43, 0.81], [7.95, 7.85, 10.66], [5.09, 0.25, 9.31], [9.77, 3.54, 3.39]], "H": [[3.15, 6.76, 10.93], [5.63, 9.56, 7.45], [1.25, 0.46, 8.5], [11.29, 5.97, 3.44], [6.96, 8.18, 3.12], [0.6, 11.32, 4.73], [9.59, 8.76, 8.37], [1.02, 7.99, 0.09], [2.01, 7.18, 6.23], [1.22, 9.94, 6.97], [0.57, 7.86, 4.5], [1.26, 10.12, 2.8], [4.96, 5.19, 4.14], [0.09, 2.06, 4.87], [5.83, 7.61, 0.92], [10.2, 6.9, 2.37], [9.79, 11.12, 7.65], [10.43, 2.13, 7.24], [2.17, 1.78, 3.99], [0.77, 4.16, 4.66], [3.48, 10.82, 2.33], [5.37, 11.21, 5.86], [4.56, 6.25, 1.51], [11.1, 9.32, 10.06], [2.59, 4.76, 3.52], [11.03, 9.27, 6.2], [4.83, 0.96, 3.54], [1.67, 10.21, 0.23], [3.88, 4.32, 6.1], [7.0, 6.52, 1.4], [11.32, 1.82, 9.23], [3.74, 8.71, 0.88], [1.83, 3.41, 7.73], [5.09, 1.85, 6.46], [6.84, 7.36, 5.5], [1.31, 6.18, 0.79], [5.34, 8.95, 5.05], [5.03, 6.41, 6.48], [3.57, 10.6, 11.16], [4.38, 3.28, 3.41], [3.45, 1.28, 7.26], [11.24, 9.24, 1.32], [11.22, 11.29, 10.68], [3.5, 9.65, 7.49], [9.06, 6.72, 4.65], [8.86, 1.31, 5.73]], "Si": [[3.27, 2.48, 11.36], [5.69, 9.92, 8.88], [5.95, 4.25, 3.56], [10.86, 5.13, 9.21], [3.1, 3.64, 2.69], [10.17, 5.71, 6.45], [8.38, 4.08, 4.52], [6.83, 1.03, 9.27], [8.68, 10.54, 4.57], [7.9, 7.86, 6.42], [3.55, 1.11, 8.73], [6.37, 2.57, 6.55], [1.67, 6.67, 7.59], [5.09, 8.68, 0.25], [8.3, 11.01, 7.6], [7.79, 7.01, 2.76], [0.42, 8.03, 10.16], [7.47, 4.95, 1.64], [0.11, 10.83, 3.41], [4.81, 5.08, 0.63], [9.03, 7.61, 9.15], [8.57, 3.41, 10.59], [9.38, 0.86, 1.18], [5.58, 3.75, 9.54], [7.79, 5.0, 7.8], [9.87, 9.2, 1.89], [0.92, 1.95, 1.8], [7.77, 9.75, 10.94], [4.54, 5.17, 7.13], [9.16, 2.84, 7.54], [10.38, 1.86, 3.94], [3.44, 7.19, 9.54], [1.29, 11.36, 10.79], [6.2, 10.16, 5.22], [6.29, 2.3, 0.86], [10.73, 8.47, 4.99], [7.42, 1.32, 3.75], [2.38, 4.05, 8.96], [6.45, 6.98, 9.77], [7.16, 10.9, 1.83], [3.84, 0.84, 2.44], [9.2, 6.68, 0.11], [0.15, 2.48, 10.53], [2.15, 9.75, 8.11], [4.84, 11.37, 11.15], [11.4, 4.49, 3.45], [1.44, 4.74, 0.49], [10.01, 3.67, 1.45]]}}, "density": {"method": "It's an input.", "g_per_cm3": 2.08}, "pressure": {"method": "The static pressure at that density, in r²SCAN+rVV10 by our DFT code.", "known_error": "It was within 1.5 GPa of VASP's in 19 films. It depends on the quench, and isn't a prediction of a deposited film's stress.", "gpa": -2.8}, "thermal_conductivity": {"method": "Calculated by the harmonic theory of Allen and Feldman, in r²SCAN+rVV10 without spin, by our plane-wave PAW DFT code. That relaxed the cell's atoms again at its volume, to 0.003 eV/Å, and found its force constants by perturbation theory, at 500 eV and the k-point (¼, ¼, ¼). They were interpolated to 4×4×4 wavevectors, with the long-ranged forces of the Born charges. A mode's diffusivity sums its couplings to the others by the heat flux, and we gave that sum's delta function a Gaussian's standard deviation of 1.7 meV, which is four spacings of the lower half of the modes. The modes have Bose–Einstein statistics, and the structure is frozen at every temperature. Anharmonicity, the long free paths of sound waves, any electrons' heat and a film's interfaces are left out.", "known_error": "It failed its check, and can read far too low. For 17 films of silicon nitride, silicon and carbon at room temperature, it gave a median 0.7 of the measured value, and 0.4 to 1.0 for eight in ten. It told them apart no better than one constant does. Hydrogenated silicon came out at a third of the measured value, and a bulk diamond-like carbon at under a tenth. Three carbon films read 0.8 to 1.5 at room temperature, and 0.4 to 0.9 at 100 K.", "cautions": ["Some of these results are doubtful; see the notes after them."], "at_300_k_w_per_m_k": 0.75, "along_x_y_and_z_at_300_k_w_per_m_k": [0.747, 0.879, 0.624], "by_temperature_w_per_m_k": {"100 K": 0.311, "150 K": 0.467, "200 K": 0.586, "250 K": 0.679, "300 K": 0.75, "400 K": 0.848, "500 K": 0.908, "600 K": 0.946}, "notes_on_the_results": {"cautions": ["In this cell, halving or doubling the Gaussian changes the value at 100 K by 14%."]}}, "dielectric_response": {"method": "Perturbation theory in r²SCAN+rVV10 by our DFT code, on a shifted 2×2×2 mesh, with the ions' part from the harmonic modes at Γ. One soft mode can dominate that part in a cell.", "known_error": "These weren't checked against measurements, and defect levels in a quenched cell's gap can inflate them. In 16 cells the electronic constant was a median 7% above that of a method in VASP, and the static one 11%.", "electronic_dielectric_constant": 4.95, "static_dielectric_constant": 7.34, "mean_born_charges_e": {"C": -2.3, "H": -0.43, "Si": 2.29}}, "run_times": ["r²SCAN+rVV10 relaxation, perturbation theory with a field and Allen–Feldman sums in our DFT code (133 atoms): 1,838 s on 16 vCPUs (AMD EPYC)."]}